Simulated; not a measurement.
{"formula": "NpSe3", "space_group": "P2_1/m", "property": "plasma frequency and Fermi velocity", "method": {"name": "r²SCAN+rVV10", "program": "The DFT code and BoltzTraP2 26.3.1", "known_error": "In our tests on 28 metals, its plasma frequencies missed the measured ones by 13% in the median and were mostly too high, most of all in the magnets Fe and FeSn, at 1.7 and 2.6 times the measured."}, "notes": ["BoltzTraP2 interpolated the bands from 1047 irreducible k-points. The sums over the Fermi surface are at 300 K, without spin–orbit coupling. The plasma frequency is Drude's, unscreened. All electrons are taken to have one mean free path λ, which isn't calculated. Correlations that make electrons heavier are left out.", "In reality an actinide's 5f bands are much changed by spin–orbit coupling and by correlation, which are left out, so these figures are only a rough guide wherever those bands reach the Fermi level.", "These are the figures of the magnetic order that is given, and can change much with that order.", "The remaining notes are on the crystal's structure and ground state.", "A partly filled 5f shell has several states in r²SCAN, and a calculation can end in one that is up to 0.1 eV per atom above the lowest, with another gap and another ranking of the magnetic orders.", "The ground state's moments on neptunium are the spins alone, without the orbital moments that spin–orbit coupling brings. The real moments on neptunium, and their order, may be quite different, or they may vanish.", "r²SCAN puts the filled 5f levels of neptunium too high and the empty ones too low, which can close a gap.", "r²SCAN+rVV10 can give a metal moments that are too large, or that the real one lacks, and can choose the wrong order."], "caution": "Some of these results are doubtful; see the notes after them.", "structure": {"cell": {"a": 5.638, "b": 4.106, "c": 9.44, "beta": 97.5}, "sites": [["Np", "2e", 0.2172, 0.25, 0.3465], ["Se", "2e", 0.0367, 0.25, 0.8285], ["Se", "2e", 0.6248, 0.25, 0.8401], ["Se", "2e", 0.7352, 0.25, 0.4367]], "relaxed_in": "r²SCAN+rVV10", "starting_structure": "a calculated one from the Materials Project"}, "values": {"plasma_frequency_eV": 0.48, "rms_fermi_velocity_1e5_m_per_s": 1.63, "resistivity_times_mean_free_path_1e-16_ohm_m2": 593, "lowest_plasma_frequency_eV": 0.01, "highest_plasma_frequency_eV": 0.62, "resistivity_times_mean_free_path_along_best_axis_1e-16_ohm_m2": 348, "resistivity_times_mean_free_path_along_worst_axis_1e-16_ohm_m2": null}, "ground_state": {"method": "r²SCAN+rVV10", "program": "dft", "energy_above_hull_meV_per_atom": 14, "magnetic_order": "antiferromagnetic", "kind_of_order_is_decided_in_this_method": false}, "notes_on_the_results": {"notes": ["The plasma frequency is 0.62 eV along b, 0.55 along a and 0.01 normal to the ab plane, with a root mean square of 0.48. On their own k-mesh, these sums have 0.089 states per eV and atom at the Fermi level.", "The resistivity times λ is 348 × 10⁻¹⁶ Ω m² along b, 458 along a and over 100000 normal to the ab plane, with a harmonic mean of 593. A product of over 999 isn't given as a value, since it is only rough, and the k-mesh's noise can make it far too low.", "A plasma frequency under 0.2 eV may be mostly the k-mesh's noise.", "In this method it has few carriers, whose number rests on a slight overlap of the bands, so these figures are only rough.", "The remaining notes are on the crystal's structure and ground state.", "The magnetic order is undecided, since the lowest states are too close to rank with confidence.", "The ground state's bands, in r²SCAN+rVV10, touch or overlap only slightly, and that functional can close a real gap.", "Spin–orbit coupling takes the ground state's density of states at the Fermi level from 0.10 to 0.00 per eV per atom."]}, "run_times": {"this_property": ["r²SCAN+rVV10 single point with band energies, 9 runs (16 atoms, 224 k-points, spin-polarised): from 2.4 min (bands at 53 k-points) to 14 min (bands at 349 k-points) on 16 vCPUs (AMD EPYC), summing to 57 min.", "BoltzTraP2, band interpolation and Boltzmann transport, 4 runs (16 atoms, 10 bands): from 3 s (53 irreducible k-points) to 7 s (1,047 irreducible k-points) on 4 vCPUs (AMD EPYC), summing to 17 s.", "Together these used 15 vCPU-hours."]}}